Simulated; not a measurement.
{"formula": "Co2NpCl8", "space_group": "C2/c", "property": "magnetic ground state among collinear orders", "method": {"name": "r²SCAN+U+rVV10 (U = 2.3 eV on Co)", "program": "dft", "known_error": "On oxides and halides with a U in our tests, it told rightly whether a magnet has a net moment or is an antiferromagnet in 158 of 184, missed measured ordered moments by 0.3 μB on average, and gave an order to 10 of 11 that really have none."}, "notes": ["The moments are spins alone, and a site's is that within a sphere whose radius is about 0.4 of its atom's shortest bond.", "A label such as Cl3 counts that element's sites, in the structure's order.", "The values with spin–orbit coupling rest on a further run, with no atom moved and the spins started along c. All the others leave it out. A small change in an actinide's spin doesn't show that the coupling matters little.", "A partly filled 5f shell has several states in r²SCAN, and a calculation can end in one that is up to 0.1 eV per atom above the lowest, with another gap and another ranking of the magnetic orders.", "The moments on neptunium are the spins alone, without the orbital moment, which opposes the spin and is usually as large or larger. The real moments on neptunium, and their order, may be quite different, or they may vanish.", "r²SCAN puts the filled 5f levels of neptunium too high and the empty ones too low, so the real gap may be much wider than r²SCAN's, as it was by 1.5 to 2 eV in our tests of three dioxides."], "caution": "Some of these results are doubtful; see the notes after them.", "values": {"magnetic_order": "ferrimagnetic", "kind_of_order_is_decided_in_this_method": true, "net_moment_μB_per_formula_unit": 3.0, "magnetisation_T": 0.14, "site_moments_μB": {"Co": 2.67, "Np": -2.88, "Cl3": 0.06, "Cl4": 0.08, "Cl2": 0.08, "Cl1": 0.06}, "with_spin_orbit": {"sizes_of_spin_moments_μB": {"Co": 2.67, "Np": 2.73}, "net_spin_moment_μB_per_formula_unit": 3.12}, "without_it_on_the_same_k_points": {"sizes_of_spin_moments_μB": {"Co": 2.67, "Np": 2.88}, "net_spin_moment_μB_per_formula_unit": 3.0}, "list_of_orders": null}, "structure": {"cell": {"a": 15.491, "b": 6.284, "c": 13.272, "beta": 128.49}, "sites": [["Co", "8f", 0.0009, 0.2503, -0.0626], ["Np", "4e", 0, 1.2489, 0.25], ["Cl", "8f", 0.1253, 0.4471, 0.7679], ["Cl", "8f", 0.1069, 0.0732, 0.1513], ["Cl", "8f", 0.1265, 0.0551, -0.0859], ["Cl", "8f", 0.1078, 0.5754, 0.0055]], "relaxed_in": "r²SCAN+U+rVV10 (U = 2.3 eV on Co)", "starting_structure": "a calculated one from the Alexandria database"}, "ground_state": {"method": "r²SCAN+U+rVV10", "program": "dft", "energy_above_hull_meV_per_atom": 42}, "notes_on_the_results": {"notes": ["The search for the band edges with spin–orbit coupling has an SCF of its own, which ended 8.2 meV per atom below a first run's. So the values with the coupling are the search's.", "The crystal's relaxation moved far from the starting structure.", "Spins are parallel out to 3.56 Å, and opposed in all of the Co–Np pairs at 4.00 Å and in all at 4.16 Å.", "This is the lowest state found from 28 collinear starts. With the two compared states relaxed and with the full k-points, the lowest of the other orders doesn't lie lower. Some spins of a parallel start turned over by themselves, so there is no relaxed parallel state to compare with.", "The runs that ranked the magnetic orders may have filled the f orbitals differently, so the energies of the first, rougher runs aren't listed.", "The electrons with a U may settle in several states, and this is the lowest that a search found in this cell."]}}